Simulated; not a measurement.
{"formula": "NiMn7(PO4)12", "space_group": "P1", "property": "relaxed structure and formation energy", "method": {"name": "r²SCAN+U (U = 2.4 eV on Ni and 1.7 eV on Mn)", "program": "dft", "known_error": "On oxides and halides with a U in our tests, it missed measured formation enthalpies by 0.03 eV per atom and volumes by 1% on average. Its competing phases and elements may have used any of our builds. Put on one zero, their energies agreed within 0.13 meV per atom in nine of ten, but about one magnetic run in fifty ended in another state."}, "notes": ["The hull is built from a list of measured and predicted phases of these elements, in the same method. Most of those were relaxed by a learned potential and then loosely by DFT, which in a few left the potential's cell as it was.", "The energies of the metals with a U, and of O₂, F₂ and Cl₂, each have a shift that is fitted to measured formation enthalpies.", "The states at the Fermi level are averaged over about 0.1 eV.", "A label such as Mn1 counts that element's sites, in the structure's order.", "The formation energy is relative to Ni's fitted energy, Mn's fitted energy, black P (measured enthalpies usually start from red P or else from white P, which lies higher) and O₂'s fitted energy.", "r²SCAN+U can choose the wrong magnetic order, or give one to a crystal that really has none."], "caution": "Some of these results are doubtful; see the notes after them.", "values": {"formation_energy_eV_per_atom": -2.002, "energy_above_hull_meV_per_atom": 110, "band_gap_eV": 0.0, "states_at_fermi_level_per_eV_per_atom": 0.3, "unenhanced_sommerfeld_coefficient_mJ_per_K2_per_mol_of_atoms": 0.71, "density_g_per_cm3": 3.4, "volume_Å3_per_atom": 11.38, "magnetic_order": "ferrimagnetic", "kind_of_order_is_decided_in_this_method": false, "net_moment_μB_per_formula_unit": 5.0, "dimensions_of_bonding": 3, "is_polar": true, "nearest_neighbours_Å": {"P–O": 1.51, "Mn–O": 1.85, "Ni–O": 1.89}, "neighbours": {"Ni": "6 O at 1.89 to 1.95 Å [NiO₆ octahedron, angles 84 to 98°]", "Mn1, Mn2, Mn4, Mn5 and Mn6": "6 O at 1.85 to 1.92 Å [MnO₆ octahedron, angles 85 to 97°]", "Mn3": "6 O at 1.87 to 1.93 Å [MnO₆ octahedron, angles 85 to 95°]", "Mn7": "6 O at 1.85 to 1.89 Å [MnO₆ octahedron, angles 86 to 94°]", "P1, P2, P3, P4, P5, P6, P7, P8, P9, P10, P11 and P12": "4 O at 1.51 to 1.55 Å", "O1, O2, O3, O5, O7, O8, O9, O11, O12, O13, O14, O15, O16, O17, O18, O19, O20, O21, O22, O23, O24, O25, O26, O27, O28, O29, O30, O31, O32, O33, O34, O35, O36, O38, O39, O40, O41, O43, O44, O45, O46 and O48": "1 P at 1.51 to 1.55 Å and 1 Mn at 1.85 to 1.93 Å (P–O–Mn 133 to 161°)", "O4, O6, O10, O37, O42 and O47": "1 P at 1.54 to 1.55 Å and 1 Ni at 1.89 to 1.95 Å (P–O–Ni 132 to 145°)"}, "lowest_mixture_of_other_formulas": [{"formula": "MnP2O7", "space_group": "P-1", "share_of_atoms": 0.588, "formation_energy_eV_per_atom": -2.249, "structure_is_from": "the Materials Project"}, {"formula": "MnPO4", "space_group": "P2_1/c", "share_of_atoms": 0.265, "formation_energy_eV_per_atom": -2.34, "structure_is_by_analogy": true}, {"formula": "Ni2P2O7", "space_group": "P2_1/c", "share_of_atoms": 0.081, "formation_energy_eV_per_atom": -2.1, "structure_is_from": "the Materials Project"}, {"formula": "O2", "share_of_atoms": 0.066}], "energy_above_that_mixture_meV_per_atom": 110}, "structure": {"cell": {"a": 8.104, "b": 8.359, "c": 11.426, "alpha": 90, "beta": 90.96, "gamma": 90.11}, "sites": [["Ni", "1a", -0.0024, -0.0074, -0.0023], ["Mn", "1a", 0.0018, 0.4933, 0.2665], ["Mn", "1a", 0.0007, 0.4373, 0.7645], ["Mn", "1a", 0.5026, 0.9347, 0.7653], ["Mn", "1a", 0.4964, 0.435, 0.498], ["Mn", "1a", 0.5009, 0.4937, 0.0003], ["Mn", "1a", 0.4995, 0.9952, 0.2639], ["Mn", "1a", 0.9973, 0.9376, 0.4998], ["P", "1a", 0.1401, 0.0771, 0.7383], ["P", "1a", 0.1418, 0.3509, 0.03], ["P", "1a", 0.2141, 0.2141, 0.3909], ["P", "1a", 0.2854, 0.7158, 0.3727], ["P", "1a", 0.3608, 0.8488, 0.025], ["P", "1a", 0.3569, 0.5823, 0.7339], ["P", "1a", 0.6424, 0.0823, 0.53], ["P", "1a", 0.6392, 0.3496, 0.2383], ["P", "1a", 0.7157, 0.216, 0.8902], ["P", "1a", 0.7857, 0.7151, 0.8704], ["P", "1a", 0.8608, 0.5792, 0.5258], ["P", "1a", 0.8555, 0.8492, 0.2323], ["O", "1a", 0.0212, 0.4452, 0.1053], ["O", "1a", 0.1233, 0.9626, 0.6348], ["O", "1a", 0.1137, 0.3922, 0.9025], ["O", "1a", 0.0243, 0.0161, 0.8349], ["O", "1a", 0.0778, 0.2424, 0.7016], ["O", "1a", 0.1373, 0.1679, 0.0466], ["O", "1a", 0.0614, 0.1376, 0.4437], ["O", "1a", 0.1589, 0.3359, 0.2977], ["O", "1a", 0.181, 0.5354, 0.6962], ["O", "1a", 0.1782, 0.8397, -0.0148], ["O", "1a", 0.184, 0.639, 0.2713], ["O", "1a", 0.1804, 0.8379, 0.4364], ["O", "1a", 0.313, 0.0906, 0.3244], ["O", "1a", 0.3148, 0.2919, 0.4919], ["O", "1a", 0.3193, 0.3933, 0.0692], ["O", "1a", 0.3216, 0.0826, 0.777], ["O", "1a", 0.3413, 0.5952, 0.4655], ["O", "1a", 0.4374, 0.7946, 0.3209], ["O", "1a", 0.367, 0.7648, 0.7179], ["O", "1a", 0.4155, 0.6827, 0.0671], ["O", "1a", 0.39, 0.5401, 0.8614], ["O", "1a", 0.4726, 0.902, 0.9257], ["O", "1a", 0.48, 0.4903, 0.6579], ["O", "1a", 0.376, 0.9658, 0.1268], ["O", "1a", 0.5216, 0.9851, 0.6043], ["O", "1a", 0.6223, 0.4676, 0.137], ["O", "1a", 0.6143, 0.0426, 0.4014], ["O", "1a", 0.5269, 0.4021, 0.3382], ["O", "1a", 0.5817, 0.1845, 0.1968], ["O", "1a", 0.6284, 0.264, 0.5485], ["O", "1a", 0.5635, 0.2918, 0.9455], ["O", "1a", 0.6588, 0.0947, 0.7982], ["O", "1a", 0.6793, 0.8925, 0.1948], ["O", "1a", 0.6782, 0.5807, 0.4854], ["O", "1a", 0.6907, 0.5901, 0.9415], ["O", "1a", 0.6835, 0.7887, 0.7699], ["O", "1a", 0.8165, 0.142, 0.9932], ["O", "1a", 0.8123, 0.3437, 0.8258], ["O", "1a", 0.82, 0.04, 0.5678], ["O", "1a", 0.8217, 0.3462, 0.277], ["O", "1a", 0.9394, 0.639, 0.8201], ["O", "1a", 0.8323, 0.8333, 0.9687], ["O", "1a", 0.8684, 0.6664, 0.2198], ["O", "1a", 0.9118, 0.7478, 0.5646], ["O", "1a", 0.8845, 0.8934, 0.3603], ["O", "1a", 0.9736, 0.526, 0.4268], ["O", "1a", 0.982, 0.9429, 0.1606], ["O", "1a", 0.8779, 0.4643, 0.6282]], "relaxed_in": "r²SCAN+U (U = 2.4 eV on Ni and 1.7 eV on Mn)", "before_relaxation": {"source": "a calculated one from the Materials Project", "space_group": "P1", "cell": {"a": 8.493, "b": 8.497, "c": 11.846, "alpha": 90, "beta": 90, "gamma": 90.02}, "sites": [["Ni", "1a", 0, 0, 0], ["Mn", "1a", 0.0005, 0.4987, 0.265], ["Mn", "1a", 0.0005, 0.429, 0.7642], ["Mn", "1a", 0.4994, 0.9296, 0.7643], ["Mn", "1a", 0.5004, 0.4291, 0.5003], ["Mn", "1a", 0.5003, 0.4986, 0.0003], ["Mn", "1a", 0.4999, 0.9992, 0.2654], ["Mn", "1a", 0.9999, 0.9294, 0.5003], ["P", "1a", 0.1423, 0.0731, 0.7372], ["P", "1a", 0.1418, 0.3567, 0.0285], ["P", "1a", 0.2132, 0.2141, 0.3825], ["P", "1a", 0.287, 0.714, 0.3827], ["P", "1a", 0.3572, 0.8571, 0.028], ["P", "1a", 0.3577, 0.5719, 0.7371], ["P", "1a", 0.6428, 0.0721, 0.528], ["P", "1a", 0.6429, 0.356, 0.2375], ["P", "1a", 0.7133, 0.2132, 0.882], ["P", "1a", 0.7874, 0.7147, 0.8823], ["P", "1a", 0.8574, 0.5722, 0.5278], ["P", "1a", 0.8569, 0.8563, 0.2369], ["O", "1a", 0.0699, 0.4791, 0.1105], ["O", "1a", 0.0731, 0.9511, 0.653], ["O", "1a", 0.0896, 0.4013, 0.9093], ["O", "1a", 0.0947, 0.0224, 0.8537], ["O", "1a", 0.0964, 0.2424, 0.7054], ["O", "1a", 0.0972, 0.19, 0.0621], ["O", "1a", 0.103, 0.1233, 0.4634], ["O", "1a", 0.104, 0.3053, 0.3011], ["O", "1a", 0.1758, 0.5631, 0.7246], ["O", "1a", 0.1775, 0.8596, 0.0429], ["O", "1a", 0.1909, 0.6047, 0.3059], ["O", "1a", 0.1908, 0.8234, 0.4591], ["O", "1a", 0.3092, 0.1044, 0.306], ["O", "1a", 0.3094, 0.3232, 0.4592], ["O", "1a", 0.3239, 0.367, 0.0409], ["O", "1a", 0.3248, 0.0635, 0.7232], ["O", "1a", 0.3966, 0.623, 0.4639], ["O", "1a", 0.3967, 0.8049, 0.3013], ["O", "1a", 0.4035, 0.7416, 0.7063], ["O", "1a", 0.4048, 0.687, 0.0589], ["O", "1a", 0.4102, 0.5259, 0.8557], ["O", "1a", 0.4108, 0.9024, 0.9096], ["O", "1a", 0.4295, 0.4505, 0.6546], ["O", "1a", 0.4309, 0.9779, 0.1101], ["O", "1a", 0.5699, 0.9505, 0.6102], ["O", "1a", 0.5711, 0.4769, 0.1544], ["O", "1a", 0.5909, 0.0257, 0.4092], ["O", "1a", 0.5906, 0.4028, 0.3558], ["O", "1a", 0.5962, 0.1865, 0.2068], ["O", "1a", 0.5966, 0.2416, 0.5587], ["O", "1a", 0.601, 0.3047, 0.962], ["O", "1a", 0.6037, 0.1231, 0.8001], ["O", "1a", 0.6752, 0.8645, 0.2244], ["O", "1a", 0.6757, 0.563, 0.5412], ["O", "1a", 0.6906, 0.6048, 0.9585], ["O", "1a", 0.6909, 0.823, 0.8053], ["O", "1a", 0.8042, 0.1076, 0.962], ["O", "1a", 0.8095, 0.323, 0.8055], ["O", "1a", 0.8244, 0.0628, 0.5415], ["O", "1a", 0.8246, 0.3651, 0.2242], ["O", "1a", 0.8961, 0.6232, 0.8007], ["O", "1a", 0.8966, 0.8005, 0.9652], ["O", "1a", 0.9022, 0.6864, 0.2068], ["O", "1a", 0.9036, 0.7418, 0.5588], ["O", "1a", 0.9087, 0.9015, 0.3562], ["O", "1a", 0.91, 0.5256, 0.4094], ["O", "1a", 0.9292, 0.9793, 0.1577], ["O", "1a", 0.9295, 0.4507, 0.6104]]}}, "notes_on_the_results": {"notes": ["DFT reaches this structure both by itself and after a learned potential has taken the relaxation's first steps. No distortion of lower symmetry was looked for, except any that an order of spins or orbitals brings, so the crystal may be unstable against one.", "The crystal's relaxation moved far from the starting structure.", "Through its 6 O, Ni shares corners with 6 P. Through its 6 O, each Mn shares corners with 6 P. Through its 4 O, each P shares corners with 0 to 1 Ni and 3 to 4 Mn.", "No other structure of this formula was found to lie lower.", "The magnetic order is undecided, since the lowest states are too close to rank with confidence.", "Occupations of the d shells' natural orbitals, out of 1 for each spin, with U = 1.7 eV on Mn and 2.4 eV on Ni: Ni, majority 1.00, 0.99 × 2, 0.82, 0.75 and minority 1.00 × 3, 0.26, 0.24; Mn1, majority 0.99 × 3, 0.48, 0.46 and minority 0.29 × 2, 0.13, 0.12, 0.11; Mn2, majority 0.99 × 2, 0.98, 0.45, 0.43 and minority 0.30 × 2, 0.14 × 2, 0.13; Mn3, majority 0.99 × 3, 0.48, 0.46 and minority 0.30, 0.29, 0.13, 0.12, 0.11. Other sites are left out.", "The electrons with a U may settle in several states, and this is the lowest that a search found in this cell.", "Any gap is under 0.05 eV. Its Fermi level lies about 0.2 eV below a gap of about 0.4 eV, with 4 holes between them for every 68 atoms.", "The crystal comes out as a metal with its U, which suits insulators: a U favours moments, and an order of charges or orbitals that would open a gap can be missed."]}, "run_times": {"relaxation_and_ground_state": ["The learned potential PET-OMat, first guess at the structure, which DFT may not use (68 atoms): 44 s on 4 vCPUs (Intel Xeon).", "r²SCAN+U single point, 81 runs: from 13 s (68 atoms, 8 k-points, spin-polarised, light settings) to 23 min (136 atoms, 60 k-points, spin-polarised) on 16 vCPUs, summing to 4.0 h.", "r²SCAN+U search for the lowest filling of the orbitals, 3 runs (68 atoms, 4 k-points, spin-polarised, light settings): 54 s to 3.8 min each on 16 vCPUs, summing to 6.7 min.", "r²SCAN+U relaxation, 7 runs (spin-polarised): from 4.5 min (68 atoms, 24 k-points, 10 steps) to 36 min (136 atoms, 32 k-points, 9 steps) on 16 vCPUs (Intel Xeon), summing to 98 min.", "r²SCAN+U single point, 3 runs (spin-polarised): from 1.8 min (68 atoms, 12 k-points) to 19 min (136 atoms, 18 k-points, light settings) on 16 vCPUs, summing to 25 min.", "r²SCAN+U single point with band energies, 2 runs (68 atoms, 120 k-points, spin-polarised): 7.4 min (bands at 14 k-points) and 13 min (bands at 134 k-points) on 16 vCPUs (Intel Xeon).", "Together these used 104 vCPU-hours."]}}